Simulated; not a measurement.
{"formula": "CaLaAu2Zn2", "space_group": "P-3m1", "property": "Mössbauer parameters", "of": {"nucleus": "197Au"}, "method": {"name": "r²SCAN", "program": "dft", "known_error": "Those of linear gold(I) were 11 to 38% too small, and those of square-planar gold(III) up to 1.9 mm/s off, most of all where the measured one is near zero."}, "notes": ["Spin–orbit coupling is left out, which can move the gradients at and beside Au. In our tests it moved some heavy elements' by next to nothing, and Bi's in Bi₂Se₃ by over half.", "The line was fitted to shifts from −1.47 to +2.45 mm/s, so one outside that range may be further off."], "structure": {"cell": {"a": 4.547, "c": 7.589}, "sites": [["Ca", "1a", 0, 0, 0], ["La", "1b", 0, 0, 0.5], ["Au", "2d", "1/3", "2/3", 0.2422], ["Zn", "2d", "1/3", "2/3", 0.764]], "relaxed_in": "r²SCAN", "starting_structure": "a calculated one from the Alexandria database"}, "values": {"sites": {"Au": {"isomer_shift_mm_per_s": null, "quadrupole_splitting_mm_per_s": 3.55, "Vzz_1e21_V_per_m2": 33.4, "asymmetry": 0, "Vzz_axis": "along c"}}}, "ground_state": {"method": "r²SCAN", "program": "dft", "energy_above_hull_meV_per_atom": 18, "magnetic_order": "none"}, "notes_on_the_results": {"notes": ["The parameters are for atoms at rest. Velocities are for the γ ray of 77.3 keV. The splitting has the sign of eQVzz, for the ground level's tabulated quadrupole moment Q of +547 mb (Stone, IAEA, INDC(NDS)-0833, 2021).", "At Au the isomer shift comes out as +5.65 mm/s.", "By Löwdin's projections in the DFT code, Au's d orbitals hold 9.68 electrons, and dxy + dx²−y² − (dxz + dyz)/2 − dz² is −0.02, with z along the axis of Vzz. These counts move charge from anions to cations, so they compare only between sites with like neighbours, and to about 0.03 electron. A positive imbalance makes Vzz more positive, but uneven p orbitals, which aren't counted, often outweigh it.", "The isomer shift is against a source in Pt, from the density at the nucleus by a straight line that is fitted to the measured shifts of 12 sites. It misses those by nearly a fifth of their range, so the shift isn't given as a value."]}, "run_times": {"this_property": ["r²SCAN single point with electric field gradients (6 atoms, 3,564 k-points): 54 s on 4 vCPUs (Intel Xeon).", "r²SCAN single point with electric field gradients on a coarser k-mesh as a check (6 atoms, 1,728 k-points): 22 s on 4 vCPUs (Intel Xeon).", "r²SCAN single point (6 atoms, 847 k-points): 21 s on 4 vCPUs (AMD EPYC).", "Together these used 6.5 vCPU-minutes."]}}